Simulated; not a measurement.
{"series": "Guests put into the same voids of amorphous Ru₅₀Ti₅₀, in which only the guest changes", "guest": "Be", "host": "amorphous Ru₅₀Ti₅₀", "what": "One extra Be atom, put in turn into each cell's roomiest void and the roomiest that lies 4.5 Å or more from that, and the lowest way that was found out of the place in which it comes to rest. That can be the site of a host atom, which it has pushed away. These are single hops, often uphill or with neighbours moving too, and not a path across the film.", "method": "Plane-wave PAW DFT in our DFT code, in neutral cells at the host's own lattice, with a Gaussian smearing of 0.1 eV and no vibrational terms. r²SCAN relaxed the atoms to about 0.025 eV/Å, and ran climbing-image elastic bands to 0.06, at the one k-point (¼, ¼, ¼) and without the program's default test that a top has only one unstable direction. Its energies are single points with a search for lower electronic states, on a shifted 2×2×2 mesh, with a smooth cutoff centred on 510 eV, and are extrapolated to no smearing. PBEsol and RPBE have the same structures, scaled to the host's volume in that functional, with no relaxation or search of their own, so a very low barrier can come out negative. They start from r²SCAN's state, or for a foreign guest from V to Ni afresh, with a moment on it.", "search": "The learned potential PET-MAD-S 1.6 let the guest fall, up to six times, to any lower state that it found within 2 Å or behind a barrier under 0.3 eV. It then pulled it in up to 16 directions until it rested in a well 2 Å or more away, and relaxed up to six of those paths. r²SCAN ran up to four of the lowest. From r²SCAN's start, another learned potential then made bands to up to 32 points around the guest, and r²SCAN ran up to three of the lowest. Where r²SCAN met a lower start, both searches proposed again from there, for up to six rounds in all. r²SCAN's lowest band from the last start that moves the guest 1.8 Å or more is given, with any that ends in a well preferred.", "definitions": "The solution energy is the cell's with the guest, less the host's and that of an atom of the guest's element. Where the host relaxed to a lower state once the guest was taken out, that state is the reference (host_settled_by_eV). The barrier is the path's top over its start, and the top over the element is the sum of those two. Any settling of the glass along the path counts in its top and end. An element's reference is its crystal, relaxed in each functional: hexagonal close-packed Be. A rate is (kT/h) exp(−barrier/kT), with that prefactor assumed, for a guest that is already at the start. It ignores the hop back, and so is no rate of diffusion. Neighbours lie within 0.45 Å of the sum of the two covalent radii. Charges and volumes are Bader's, and are null where the program warned of unstable basins at or beside the guest, and for Be, whose charges proved erratic. Moments are Hirshfeld's, and in a host that is otherwise no magnet a small one on the cell alone may be an artefact. atoms_near lists those within 3.6 Å of the guest, by their x, y and z from it in Å. band is at the one k-point, and gives each image's distance of the guest from its start in Å, and its energy in eV. Of the other bands, an unfinished one was usually stopped as too high, so its top is no saddle, and one to no well ends under 0.05 eV below its top. band's_warnings are the program's own codes. estimated_change_at_a_relaxed_volume_eV comes from the pressures and the bulk modulus, and isn't included in any value.", "lab_check": "This missed its check. In 16 scored cases in glasses of metals alone, the main method's mean barrier was on average 48% from the measured activation energy of diffusion (Hahn et al., 1987; Dörner and Mehrer, 1991; Sharma et al., 1994; Faupel et al., 2003; Rigoni et al., 2024), and too low in all, where our mark was 20%. So these single hops' barriers and rates shouldn't be taken for those of long-range diffusion. Changes between guests in one glass were off by a mean of 0.18 eV, or 65% of their measured size, and 8 of the 8 over 0.3 eV had the right sign. Ag's mean barrier in CuZr was 32% over a doubtful measurement that we had set aside beforehand. No solution energy was checked.", "known_errors": "Sites differ, so in nitrides and carbides a case's mean solution energy has a standard error of about 0.24 eV (34% of its typical size), and its mean barrier one of 0.23 eV (18%). In other hosts those are 0.16 eV (26%) and 0.18 eV (16%). A missed path leaves a barrier too high, and a missed site leaves a solution energy too high and usually its barrier too low. A settling of the glass that no run exposed counts as binding, and leaves a solution energy too low. The later rounds of the search lowered the first round's top by over 0.1 eV in 161 of 791 voids. In 5% of hops the motion across the top is chiefly the host's, so the barrier of the guest's own step may differ. In 15 cases, a search twice as hard from another seed moved 90 solution energies by a mean of 0.24 eV (31% of their mean size): 22 down and 14 up by over 0.1 eV, and at worst by 2.0. It moved 88 barriers by a mean of 0.29 eV (22% of their mean size): 22 down and 24 up by over 0.1 eV, and at worst by 2.5. It moved those 15 cases' mean barriers by a mean of 0.16 eV (12% of their mean size). Going from the one k-point to the mesh moved 1309 barriers of voids and vacancies by a mean of 0.05 eV (5% of their mean size), and a 3×3×3 mesh then moved 16 voids' barriers by a mean of 0.02 eV (1% of their mean size). VASP's r²SCAN, on the same structures, differed from 23 barriers by a mean of 0.005 eV (0.5% of their mean size). The test of a top's order left 13 voids' barriers unchanged, 12 of them in metallic glasses. Three more, in trial cells of nitrides, gave no comparison, as the repeat found a lower start. No larger cell was tried.", "the_host": {"cells": "3 periodic cells with no surface, chosen from four or five for a low energy and no strong Bragg peak, though so small a cell can be partly ordered or demixed. Learned potentials quenched them from the melt (NEP89, under 1 GPa, at about 100 K/ps; PET-MAD-S 1.6 at about 100 and 2000 K/ps). The learned PET-MAD-S 1.6 annealed each briefly and kept whichever of 510 or more local disturbances, swaps of unlike atoms among them, lowered it, and r²SCAN relaxed it to about zero stress. Such a glass can still settle further, and a deposited film can be more porous, less pure or crystalline.", "atoms_in_a_cell": {"Ru": 50, "Ti": 50}, "in_r²SCAN_without_spin": {"density_g_cm3": 8.17, "one_cell's_rough_bulk_modulus_GPa": 200, "states_at_the_Fermi_level_per_eV_and_atom": 0.7, "mean_Bader_charges_e": {"Ru": -1.29, "Ti": 1.29}}}, "over_the_voids": {"solution_energy_eV": {"count": 5, "mean": {"r²SCAN": -0.08, "PBEsol": -0.1, "RPBE": -0.08}, "r²SCAN's_range": [-0.67, 0.77], "r²SCAN's_standard_error": 0.26, "methods'_agreement_beyond_0.05_eV": {"on_each_member's_sign": {"agree": 4, "disagree": 0, "too_close_to_tell": 1}, "on_each_pair's_order": {"agree": 10, "disagree": 0}}}, "barrier_eV": {"count": 5, "mean": {"r²SCAN": 0.85, "PBEsol": 0.85, "RPBE": 0.77}, "r²SCAN's_range": [0.5, 1.28], "r²SCAN's_standard_error": 0.16, "methods'_agreement_beyond_0.05_eV": {"on_each_member's_sign": {"agree": 5, "disagree": 0}, "on_each_pair's_order": {"agree": 9, "disagree": 0, "too_close_to_tell": 1}}}, "top_over_the_element_eV": {"count": 5, "mean": {"r²SCAN": 0.77, "PBEsol": 0.76, "RPBE": 0.68}, "r²SCAN's_range": [-0.07, 1.31], "r²SCAN's_standard_error": 0.24, "methods'_agreement_beyond_0.05_eV": {"on_each_member's_sign": {"agree": 4, "disagree": 0, "too_close_to_tell": 1}, "on_each_pair's_order": {"agree": 10, "disagree": 0}}}}, "voids": [{"cell": 1, "solution_energy_eV": {"r²SCAN": -0.04, "PBEsol": -0.08, "RPBE": -0.06}, "barrier_eV": {"r²SCAN": 1.16, "PBEsol": 1.13, "RPBE": 1.07}, "top_over_the_element_eV": {"r²SCAN": 1.13, "PBEsol": 1.05, "RPBE": 1.01}, "end_over_start_eV": {"r²SCAN": 0.42, "PBEsol": 0.36, "RPBE": 0.32}, "log10_of_the_hop's_rate_per_s": {"100 °C": {"r²SCAN": -2.8, "PBEsol": -2.4, "RPBE": -1.5, "spread": 1.3}, "400 °C": {"r²SCAN": 4.4, "PBEsol": 4.7, "RPBE": 5.2, "spread": 0.8}}, "in_r²SCAN": {"start's_distance_from_the_void_Å": 0.2, "at_the_start": {"neighbours": {"Ru": {"count": 4, "shortest_Å": 2.28, "mean_Å": 2.41}, "Ti": {"count": 5, "shortest_Å": 2.39, "mean_Å": 2.53}}, "charge_e": null, "moment_μB": 0.0, "atoms_near": "Ru 0.16 -2.19 -0.61; Ru 2.29 -0.39 -0.09; Ru -1.72 -0.35 -1.56; Ti 0.94 0.82 2.04; Ti -1.83 -1.15 1.09; Ti -0.84 2.16 -0.70; Ti 0.89 -0.18 -2.30; Ru -1.38 1.43 1.80; Ti 1.01 -2.03 1.86; Ru 1.41 2.16 -1.82; Ru 1.11 3.06 0.76"}, "host_atoms_displaced_over_1_Å_at_the_start": {}, "rise_in_the_cell's_pressure_on_insertion_GPa": 0.79, "estimated_change_at_a_relaxed_volume_eV": {"solution_energy": -0.01, "barrier": -0.02}, "at_the_top": {"neighbours": {"Ru": {"count": 4, "shortest_Å": 2.11, "mean_Å": 2.59}, "Ti": {"count": 5, "shortest_Å": 2.31, "mean_Å": 2.5}}, "charge_e": null, "moment_μB": 0.0, "atoms_near": "Ru 0.28 2.06 0.37; Ti 0.28 -2.27 -0.32; Ti -1.75 0.84 -1.38; Ti -1.12 -0.60 2.13; Ti 2.48 0.25 0.09; Ru 0.25 -0.65 -2.43; Ti 0.97 1.67 -2.07; Ru -2.59 -1.17 0.14; Ru -2.22 1.32 1.24; Ru 1.24 -1.77 2.19; Ti 1.65 0.60 3.13"}, "moving_most_across_the_top": "the guest", "at_the_end": {"neighbours": {"Ru": {"count": 3, "shortest_Å": 2.16, "mean_Å": 2.35}, "Ti": {"count": 5, "shortest_Å": 2.38, "mean_Å": 2.58}}, "charge_e": null, "moment_μB": 0.0}, "jump_Å": 3.38, "neighbours_left_behind": 6, "other_atoms_that_moved_over_1_Å": ["Ru 1.3"], "band": [[0.0, 0.0], [0.1, 0.12], [0.3, 0.29], [0.8, 0.69], [1.4, 1.14], [1.9, 1.19], [2.2, 1.17], [2.4, 1.2], [2.7, 1.13], [3.1, 0.73], [3.4, 0.52]], "other_bands'_tops_eV": ["1.20", "1.39", "1.19 (to no well)", "1.49 (to no well)", "1.38 (unfinished)"], "moved_with_spin": false, "rise_in_the_cell's_pressure_from_start_to_top_GPa": 0.48}}, {"cell": 1, "solution_energy_eV": {"r²SCAN": 0.77, "PBEsol": 0.77, "RPBE": 0.69}, "barrier_eV": {"r²SCAN": 0.54, "PBEsol": 0.5, "RPBE": 0.42}, "top_over_the_element_eV": {"r²SCAN": 1.31, "PBEsol": 1.27, "RPBE": 1.11}, "end_over_start_eV": {"r²SCAN": -0.38, "PBEsol": -0.44, "RPBE": -0.39}, "log10_of_the_hop's_rate_per_s": {"100 °C": {"r²SCAN": 5.6, "PBEsol": 6.1, "RPBE": 7.2, "spread": 1.6}, "400 °C": {"r²SCAN": 9.1, "PBEsol": 9.4, "RPBE": 10.0, "spread": 0.9}}, "in_r²SCAN": {"start's_distance_from_the_void_Å": 0.6, "at_the_start": {"neighbours": {"Ru": {"count": 4, "shortest_Å": 2.11, "mean_Å": 2.49}, "Ti": {"count": 5, "shortest_Å": 2.23, "mean_Å": 2.44}}, "charge_e": null, "moment_μB": 0.0, "atoms_near": "Ru 1.82 1.05 0.16; Ti -1.81 0.24 -1.28; Ti -1.52 -1.45 1.28; Ti 1.50 -1.74 0.91; Ru -0.54 2.40 0.19; Ti 0.44 0.76 2.35; Ti 0.97 -0.67 -2.23; Ru -0.25 -2.40 -0.87; Ru 0.42 1.66 -2.21; Ru -2.10 0.87 1.89"}, "host_atoms_displaced_over_1_Å_at_the_start": {}, "rise_in_the_cell's_pressure_on_insertion_GPa": 1.25, "estimated_change_at_a_relaxed_volume_eV": {"solution_energy": -0.04, "barrier": -0.03}, "at_the_top": {"neighbours": {"Ru": {"count": 3, "shortest_Å": 2.07, "mean_Å": 2.31}, "Ti": {"count": 4, "shortest_Å": 2.3, "mean_Å": 2.52}}, "charge_e": null, "moment_μB": 0.0, "atoms_near": "Ru 0.98 1.52 1.02; Ti -0.39 -0.80 -2.12; Ru -0.89 -2.17 0.00; Ti 0.84 -1.46 1.68; Ti -2.29 0.81 -0.38; Ru -0.30 1.92 -1.57; Ti 2.91 -0.33 0.02; Ti -2.23 -0.97 1.86; Ti -0.40 1.12 2.97; Ru -1.33 2.92 0.84; Ti 2.32 2.00 -1.35; Ti 1.43 -3.13 -0.78"}, "moving_most_across_the_top": "the guest", "at_the_end": {"neighbours": {"Ru": {"count": 4, "shortest_Å": 2.33, "mean_Å": 2.46}, "Ti": {"count": 6, "shortest_Å": 2.35, "mean_Å": 2.57}}, "charge_e": null, "moment_μB": 0.0}, "jump_Å": 3.34, "neighbours_left_behind": 6, "other_atoms_that_moved_over_1_Å": ["Ti 1.3", "Ru 1.0"], "band": [[0.0, 0.0], [0.3, 0.32], [1.1, 0.59], [2.1, 0.24], [2.4, 0.29], [2.5, 0.1], [2.6, 0.37], [3.0, 0.44], [3.1, 0.32], [3.2, -0.17], [3.3, -0.36]], "other_bands'_tops_eV": ["0.59", "0.59", "0.59", "0.70", "0.70", "0.90"], "moved_with_spin": false, "rise_in_the_cell's_pressure_from_start_to_top_GPa": 0.39}}, {"cell": 2, "no_barrier": "The cell has largely crystallised around this guest, so this place gives no value."}, {"cell": 2, "took_the_site_of_a_host_atom": "Ti", "doubts": ["Some of these results are doubtful; see the notes after them."], "solution_energy_eV": {"r²SCAN": -0.57, "PBEsol": -0.57, "RPBE": -0.55}, "barrier_eV": {"r²SCAN": 0.5, "PBEsol": 0.57, "RPBE": 0.48}, "top_over_the_element_eV": {"r²SCAN": -0.07, "PBEsol": -0.01, "RPBE": -0.07}, "end_over_start_eV": {"r²SCAN": -0.92, "PBEsol": -0.62, "RPBE": -0.7}, "log10_of_the_hop's_rate_per_s": {"100 °C": {"r²SCAN": 6.1, "PBEsol": 5.3, "RPBE": 6.4, "spread": 1.1}, "400 °C": {"r²SCAN": 9.4, "PBEsol": 8.9, "RPBE": 9.6, "spread": 0.7}}, "host_settled_by_eV": {"r²SCAN": 1.53}, "in_r²SCAN": {"start's_distance_from_the_void_Å": 2.6, "at_the_start": {"neighbours": {"Ru": {"count": 4, "shortest_Å": 2.17, "mean_Å": 2.29}, "Ti": {"count": 5, "shortest_Å": 2.45, "mean_Å": 2.59}}, "charge_e": null, "moment_μB": 0.0, "atoms_near": "Ru -0.40 -1.63 -1.37; Ru 0.26 2.24 -0.25; Ru 1.48 -1.62 0.59; Ru -1.22 -1.67 1.29; Ti 1.90 0.99 1.19; Ti -0.76 1.36 1.95; Ti -0.64 0.64 -2.43; Ti -2.68 -0.09 -0.21; Ti 2.01 -0.29 -1.79; Ru 0.65 -0.42 3.06"}, "host_atoms_displaced_over_1_Å_at_the_start": {"Ru": 3, "Ti": 5}, "rise_in_the_cell's_pressure_on_insertion_GPa": 1.01, "estimated_change_at_a_relaxed_volume_eV": {"solution_energy": -0.01, "barrier": -0.01}, "at_the_top": {"neighbours": {"Ru": {"count": 5, "shortest_Å": 2.16, "mean_Å": 2.37}, "Ti": {"count": 3, "shortest_Å": 2.43, "mean_Å": 2.63}}, "charge_e": null, "moment_μB": 0.0, "atoms_near": "Ru -0.53 -1.05 -1.81; Ru 1.93 -1.20 -0.43; Ru -1.54 -1.63 0.77; Ti -1.07 1.66 1.42; Ti 1.68 1.47 0.98; Ru 0.01 2.37 -0.83; Ru 0.33 -0.24 2.48; Ti -2.90 0.19 -0.78; Ti 1.76 0.21 -2.45; Ti -0.94 0.96 -3.03; Ti 0.10 -3.25 -0.74; Ru 3.05 -0.55 1.72"}, "moving_most_across_the_top": "the guest", "at_the_end": {"neighbours": {"Ru": {"count": 6, "shortest_Å": 2.28, "mean_Å": 2.42}, "Ti": {"count": 4, "shortest_Å": 2.52, "mean_Å": 2.67}}, "charge_e": null, "moment_μB": 0.0}, "jump_Å": 2.68, "neighbours_left_behind": 5, "other_atoms_that_moved_over_1_Å": ["Ru 1.3", "Ru 1.1"], "band": [[0.0, 0.0], [0.2, 0.34], [0.7, 0.54], [1.5, 0.25], [2.2, -0.45], [2.4, -0.85], [2.6, -0.94], [2.7, -1.03]], "other_bands'_tops_eV": ["0.54", "0.54", "0.97", "0.66 (unfinished)", "0.66 (unfinished)", "1.16 (unfinished)"], "moved_with_spin": false, "rise_in_the_cell's_pressure_from_start_to_top_GPa": 0.16}, "notes_on_the_results": {"doubts": ["The host settled by 1.5 eV around this guest, so its cell is no longer quite the one that other guests met."]}}, {"cell": 3, "solution_energy_eV": {"r²SCAN": -0.67, "PBEsol": -0.7, "RPBE": -0.62}, "barrier_eV": {"r²SCAN": 1.28, "PBEsol": 1.32, "RPBE": 1.18}, "top_over_the_element_eV": {"r²SCAN": 0.61, "PBEsol": 0.62, "RPBE": 0.56}, "end_over_start_eV": {"r²SCAN": 0.65, "PBEsol": 0.79, "RPBE": 0.61}, "log10_of_the_hop's_rate_per_s": {"100 °C": {"r²SCAN": -4.4, "PBEsol": -4.9, "RPBE": -3.1, "spread": 1.8}, "400 °C": {"r²SCAN": 3.5, "PBEsol": 3.3, "RPBE": 4.3, "spread": 1.0}}, "host_settled_by_eV": {"r²SCAN": 0.29}, "in_r²SCAN": {"start's_distance_from_the_void_Å": 0.4, "at_the_start": {"neighbours": {"Ru": {"count": 5, "shortest_Å": 2.31, "mean_Å": 2.54}, "Ti": {"count": 5, "shortest_Å": 2.4, "mean_Å": 2.45}}, "charge_e": null, "moment_μB": 0.0, "atoms_near": "Ru -0.99 -2.05 -0.41; Ti 0.55 -0.35 -2.31; Ti -0.78 2.22 0.47; Ti 2.14 1.17 0.14; Ti 0.38 -1.54 1.91; Ru 2.03 -1.40 -0.42; Ti -2.23 -0.43 1.07; Ru -1.82 0.61 -1.66; Ru 0.44 0.97 2.40; Ru 0.69 2.01 -1.74"}, "host_atoms_displaced_over_1_Å_at_the_start": {}, "rise_in_the_cell's_pressure_on_insertion_GPa": 0.65, "estimated_change_at_a_relaxed_volume_eV": {"solution_energy": 0.0, "barrier": -0.02}, "at_the_top": {"neighbours": {"Ru": {"count": 4, "shortest_Å": 2.23, "mean_Å": 2.48}, "Ti": {"count": 5, "shortest_Å": 2.49, "mean_Å": 2.63}}, "charge_e": null, "moment_μB": 0.0, "atoms_near": "Ru -1.42 0.81 -1.52; Ru 0.53 -2.26 0.77; Ti 2.15 -0.79 -0.98; Ti -0.70 -0.69 2.30; Ti 0.74 1.94 1.50; Ru 1.91 1.60 -0.82; Ru -1.81 1.31 1.39; Ti -0.76 -2.14 -1.58; Ti -2.69 -0.82 0.37; Ru 0.78 -0.17 -3.01; Ru -0.61 3.18 -0.38"}, "moving_most_across_the_top": "Ru, 2.2 Å from the guest", "at_the_end": {"neighbours": {"Ru": {"count": 4, "shortest_Å": 2.32, "mean_Å": 2.44}, "Ti": {"count": 5, "shortest_Å": 2.6, "mean_Å": 2.78}}, "charge_e": null, "moment_μB": 0.0}, "jump_Å": 2.72, "neighbours_left_behind": 6, "other_atoms_that_moved_over_1_Å": ["Ru 2.2", "Ti 1.4"], "band": [[0.0, 0.0], [0.0, 0.26], [0.1, 0.35], [0.2, 0.59], [0.7, 1.14], [1.4, 1.2], [1.7, 1.15], [1.8, 1.28], [2.0, 1.08], [2.4, 0.7], [2.7, 0.58]], "other_bands'_tops_eV": ["1.28", "1.80", "1.60 (unfinished)", "1.60 (unfinished)"], "proposed_paths_that_gave_no_band": 1, "moved_with_spin": false, "rise_in_the_cell's_pressure_from_start_to_top_GPa": 0.54}}, {"cell": 3, "solution_energy_eV": {"r²SCAN": 0.13, "PBEsol": 0.1, "RPBE": 0.12}, "barrier_eV": {"r²SCAN": 0.75, "PBEsol": 0.75, "RPBE": 0.69}, "top_over_the_element_eV": {"r²SCAN": 0.87, "PBEsol": 0.84, "RPBE": 0.81}, "end_over_start_eV": {"r²SCAN": 0.15, "PBEsol": 0.18, "RPBE": 0.15}, "log10_of_the_hop's_rate_per_s": {"100 °C": {"r²SCAN": 2.8, "PBEsol": 2.8, "RPBE": 3.6, "spread": 0.8}, "400 °C": {"r²SCAN": 7.6, "PBEsol": 7.6, "RPBE": 8.0, "spread": 0.4}}, "host_settled_by_eV": {"r²SCAN": 0.29}, "in_r²SCAN": {"start's_distance_from_the_void_Å": 0.7, "at_the_start": {"neighbours": {"Ru": {"count": 4, "shortest_Å": 2.29, "mean_Å": 2.54}, "Ti": {"count": 5, "shortest_Å": 2.39, "mean_Å": 2.51}}, "charge_e": null, "moment_μB": 0.0, "atoms_near": "Ru -2.06 0.99 0.18; Ti 2.00 0.24 -1.29; Ti -1.91 -1.44 -0.54; Ti 0.34 1.47 1.95; Ti 0.69 -1.92 1.52; Ru 0.28 2.54 -0.44; Ru 1.24 -2.13 -0.96; Ru -1.31 -0.93 2.10; Ti -1.28 1.20 -2.04; Ru 2.70 -0.30 1.05; Ti 0.13 -1.34 -3.09; Ru 0.85 1.35 -3.10"}, "host_atoms_displaced_over_1_Å_at_the_start": {"Ti": 1}, "rise_in_the_cell's_pressure_on_insertion_GPa": 0.84, "estimated_change_at_a_relaxed_volume_eV": {"solution_energy": -0.01, "barrier": -0.01}, "at_the_top": {"neighbours": {"Ru": {"count": 4, "shortest_Å": 2.36, "mean_Å": 2.51}, "Ti": {"count": 4, "shortest_Å": 2.36, "mean_Å": 2.38}}, "charge_e": null, "moment_μB": 0.0, "atoms_near": "Ru -1.54 1.02 1.48; Ti 0.76 -1.32 -1.81; Ti -1.46 -1.41 1.21; Ti -0.93 2.08 -0.70; Ti 2.32 0.44 0.41; Ru -1.82 -1.08 -1.40; Ru 1.30 1.48 -1.60; Ru 1.64 -1.98 0.47; Ru 0.71 2.87 0.94; Ru -0.49 0.51 -3.43; Ti 1.15 -1.64 2.91; Ti 0.74 1.51 3.18"}, "moving_most_across_the_top": "the guest", "at_the_end": {"neighbours": {"Ru": {"count": 4, "shortest_Å": 2.28, "mean_Å": 2.43}, "Ti": {"count": 5, "shortest_Å": 2.36, "mean_Å": 2.52}}, "charge_e": null, "moment_μB": 0.0}, "jump_Å": 2.65, "neighbours_left_behind": 5, "other_atoms_that_moved_over_1_Å": ["Ti 1.2", "Ti 1.1"], "band": [[0.0, 0.0], [0.4, 0.07], [0.9, 0.52], [1.5, 0.79], [2.0, 0.63], [2.4, 0.32], [2.6, 0.09]], "other_bands'_tops_eV": ["0.79", "0.79", "0.79", "0.85", "1.24 (unfinished)"], "moved_with_spin": false, "rise_in_the_cell's_pressure_from_start_to_top_GPa": 0.29}}], "run_times": ["a search for paths on the learned potential PET-MAD-S 1.6 (101 atoms): 2,430 s on 16 vCPUs (AMD EPYC).", "r²SCAN relaxations and elastic bands in our DFT code, for a guest in a void, 21 runs (101 atoms): 57 to 177 s each on one H100.", "searches for saddles and their ends with a learned potential, and not DFT, 13 runs (101 atoms): 68 to 249 s each on one shared H100.", "searches for lower electronic states, and single points in r²SCAN, PBEsol and RPBE, in our DFT code, 11 runs (100 to 101 atoms): 37 to 131 s each on one H100.", "a search for paths on the learned potential PET-MAD-S 1.6, 2 runs (101 atoms): 1,054 to 1,079 s each on 4 vCPUs (AMD EPYC).", "r²SCAN relaxation of an element's crystal in our DFT code (2 atoms): 7 s on 8 vCPUs (AMD EPYC).", "PBEsol relaxation of an element's crystal in our DFT code (2 atoms): 6 s on 8 vCPUs (AMD EPYC).", "RPBE relaxation of an element's crystal in our DFT code (2 atoms): 6 s on 8 vCPUs (AMD EPYC).", "searches for lower electronic states, and single points in r²SCAN, PBEsol and RPBE, in our DFT code, 2 runs (100 atoms): 41 to 43 s each on one H200."]}